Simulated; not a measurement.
{"formula": "ScUF6", "space_group": "Fm-3m", "property": "magnetic ground state among collinear orders", "method": {"name": "r²SCAN+U (U = 1 eV on uranium)", "program": "dft", "known_error": "On oxides and halides of Ce and uranium we have tested it on only two measured magnets, which are too few to give its error."}, "notes": ["The moments are spins alone, and a site's is that within a sphere whose radius is about 0.4 of its atom's shortest bond.", "The values with spin–orbit coupling rest on a further run, with no atom moved and the spins started along c. All the others leave it out. A small change in an actinide's spin doesn't show that the coupling matters little.", "The moments on uranium are the spins alone, without the orbital moment, which opposes the spin and is usually as large or larger. The real moments on uranium, and their order, may be quite different, or they may vanish.", "In our tests on UO₂, CeO₂ and CeF₃, the gap in r²SCAN+U was about 1 to 3 eV too narrow (against the measured gaps in Chen and Kaltsoyannis, J. Phys. Chem. C 126, 11426, 2022; Lukens et al., Chemical Science, 2023; and Itoh et al., Journal of Luminescence, 2009).", "With spin–orbit coupling a gap in r²SCAN+U is usually too narrow, so it needn't be nearer the real one than the gap without."], "caution": "Some of these results are doubtful; see the notes after them.", "values": {"magnetic_order": "ferromagnetic", "kind_of_order_is_decided_in_this_method": false, "net_moment_μB_per_formula_unit": 3.0, "magnetisation_T": 0.21, "site_moments_μB": {"U": 2.49}, "with_spin_orbit": {"sizes_of_spin_moments_μB": {"U": 2.39}, "net_spin_moment_μB_per_formula_unit": 2.91}, "without_it_on_the_same_k_points": {"sizes_of_spin_moments_μB": {"U": 2.49}, "net_spin_moment_μB_per_formula_unit": 3.0}, "list_of_orders": [{"order": "spins opposed in 2/3 of the U–U pairs at 6.15 Å", "energy_meV_per_magnetic_atom": -0.4}, {"order": "parallel spins", "energy_meV_per_magnetic_atom": 0}, {"order": "spins opposed in half of the U–U pairs at 6.15 Å", "energy_meV_per_magnetic_atom": 0.0}, {"order": "no moments", "energy_meV_per_magnetic_atom": 2830}]}, "structure": {"cell": {"a": 8.7}, "sites": [["Sc", "4a", 0, 0, 0], ["U", "4b", 0.5, 0.5, 0.5], ["F", "24e", 0.2321, 0, 0]], "relaxed_in": "r²SCAN+U (U = 1 eV on uranium)", "starting_structure": "a calculated one from the Alexandria database"}, "ground_state": {"method": "r²SCAN+U", "program": "dft", "energy_above_hull_meV_per_atom": 91}, "notes_on_the_results": {"notes": ["By their coarse meshes of k-points, the list's energies can be several meV off.", "The lowest orders that were compared lie within 1 meV per magnetic atom of each other, so in this method the crystal would order only below about 10 K, if at all, unless other pairs of spins couple more strongly.", "The magnetic order is undecided, since the lowest states are too close to rank with confidence. One of them has opposed spins and no net moment, and the values are for another.", "This is the lowest state found from four collinear starts. The list's distances and energies, per U, are from rougher runs with fewer k-points, on the structure relaxed from parallel spins. With the full k-points, and relaxed only where that promised a gain, the best other state lies within 0.1 meV per U of it. In the rougher runs, an opposed order at 0.0 meV per U has a gap in r²SCAN+U that is 0.07 eV wider than parallel spins'. In the list, the state at +2830 is a metal.", "The electrons with a U may settle in several states, and this is the lowest that a search found in this cell. A run that starts from free atoms' orbitals, with high parallel spins, ends instead in a metal. That lies 177 meV per atom above the lowest state that a search of the orbitals finds, with both on a starting guess that a learned potential had relaxed and DFT hadn't."]}}